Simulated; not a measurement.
{"material": "YIr on Si(110)", "family": "metallic compounds on silicon and germanium", "design": {"semiconductor": "Si", "face": "(110)", "contact": "YIr"}, "name": "YIr on Si(110)", "semiconductor": "Si", "semiconductor_face": "(110)", "contact": "YIr", "contact_structure": "relaxed from COD 1523282", "contact_space_group": "Pm-3m", "spin": "none, so any magnetic order is left out", "terminating_element": null, "segregated_element": null, "method": "Periodic cells of alternating semiconductor and contact, each with two interfaces and its own orientation of the contact, which takes the strain. The learned potential PET-MAD chose each cell's endings and arrangement. Our DFT code then relaxed all but the semiconductor's middle in r²SCAN (PAW, 480 eV). A barrier joins r²SCAN's Fermi level to the bulk's HSE06 band edges through the electrostatic potential in that middle, with spin–orbit coupling in the valence edge. It and the interface energy are means of the cell's two interfaces. The interface energy is against the bulk semiconductor and the strained contact, whose strain energy is the learned potential's, at the chemical potentials given, which are in the middle of any range that is left free, and against the pure element for any added atoms. That with no reservoir has each cell at the potentials that favour it least, of those that the two crystals allow. A relaxation has settled once its forces are under 0.12 eV/Å and the next step promises under 0.03 eV, or once they are under 0.35 eV/Å and two steps have gained under 0.03 eV.", "check_against_measurements": {"summary": "This method failed its comparison with measurements on such contacts. Against published barriers of 12 compound contacts on Si and Ge, half of them sputtered nitrides and most with one reading, it was 0.30 eV off (root mean square). The difference between two contacts was 0.36 eV off, which is worse than the 0.26 eV of predicting none, and had the right sign in only 7 of 18 pairs that differ by 0.2 eV or more. Three of the nitrides, including the worst miss, had an amorphous layer at the interface, which the calculation lacks, but it fails without them too. SiGe and interface energies are unchecked. So these values are this method's, and aren't known to be a real contact's.", "properties": {}}, "notes": ["every interface is clean and at 0 K; the search lets the outer 3 to 4 Å of each crystal mix, which for a reactive metal can take up most or all of the contact, as that may be only 11 Å thick", "the search is short and can miss the lowest arrangement, and the barriers have no image lowering or band bending", "the k-mesh is shifted to leave out the zone's centre, so states at a band's very edge aren't sampled; a negative barrier means that the Fermi level lies in the band, and its size is rough", "VASP supplied the band edges' small steps from the k-mesh to the true extrema, and the spin–orbit shift"], "caution": "Some of these results are doubtful; see the notes after them.", "electron_barrier_eV": 0.42, "hole_barrier_eV": 0.7, "hse06_band_gap_eV": 1.12, "interface_energy_J_per_m2": 0.08, "interface_energy_with_no_reservoir_J_per_m2": 0.3, "values_are": "means over the cells", "cells_without_a_result": 0, "barrier_standard_error_eV": 0.14, "barrier_standard_error_is": "from the 0.14 eV by which such a contact's cells usually scatter", "chemical_potentials_against_the_elements_eV": {"Si": 0.0, "Y": -0.88, "Ir": -0.88}, "cells": [{"contact_face": "(110)", "contact_strains_percent": [-2.5, -2.5], "area_angstrom2": 62.8, "formula": "Ir23Si76Y25", "electron_barrier_eV": 0.42, "hole_barrier_eV": 0.7, "interface_energy_J_per_m2": 0.08, "rough_electron_barriers_at_the_semiconductors_upper_and_lower_faces_from_the_field_in_its_middle_eV": [0.47, 0.37], "k_mesh": [4, 4, 1], "largest_force_eV_per_angstrom": 0.049, "relaxation_settled": true, "thickest_mixed_layer_angstrom": 2.4, "contact_atoms": 48, "contact_atoms_over_3.6_angstrom_from_the_semiconductors": 24, "structure_from_the_learned_potential": {"lattice_angstrom": [[3.846, 5.44, 0.0], [-7.693, 5.44, 0.0], [-0.453, 2.366, 38.915]], "species": ["Y", "Y", "Y", "Y", "Ir", "Ir", "Ir", "Ir", "Si", "Si", "Ir", "Y", "Y", "Ir", "Y", "Y", "Si", "Ir", "Si", "Si", "Si", "Si", "Si", "Si", "Si", "Si", "Si", "Si", "Si", "Si", "Si", "Si", "Si", "Si", "Si", "Si", "Si", "Si", "Si", "Si", "Si", "Si", "Si", "Si", "Si", "Si", "Si", "Si", "Si", "Si", "Si", "Si", "Si", "Si", "Si", "Si", "Si", "Si", "Si", "Si", "Si", "Si", "Si", "Si", "Si", "Si", "Si", "Si", "Si", "Si", "Si", "Si", "Si", "Si", "Si", "Si", "Si", "Si", "Si", "Si", "Si", "Si", "Si", "Si", "Si", "Si", "Si", "Y", "Ir", "Si", "Si", "Si", "Ir", "Si", "Y", "Y", "Ir", "Y", "Ir", "Y", "Y", "Ir", "Ir", "Ir", "Ir", "Y", "Y", "Y", "Y", "Ir", "Y", "Ir", "Y", "Ir", "Y", "Ir", "Y", "Ir", "Y", "Ir", "Y", "Ir", "Y", "Ir"], "cartesian_positions_angstrom": [[-1.67, 9.274, -15.966], [0.228, 3.882, -15.941], [-3.699, 6.734, -15.674], [2.056, 6.666, -15.668], [-0.846, 6.562, -15.725], [-4.593, 9.479, -15.645], [-6.601, 6.562, -15.625], [-2.662, 4.053, -15.372], [-5.779, 5.387, -13.657], [-1.337, 3.395, -13.432], [0.228, 5.221, -13.418], [1.814, 2.755, -13.251], [-0.23, 8.03, -13.285], [-3.086, 8.798, -13.166], [-2.823, 5.919, -12.526], [2.817, 6.02, -12.359], [0.096, 4.083, -11.26], [-5.671, 5.439, -11.259], [-2.146, 3.304, -11.028], [-4.268, 8.956, -10.998], [-2.029, 8.473, -10.981], [-5.983, 7.549, -10.227], [-3.743, 4.971, -9.907], [-7.579, 5.399, -9.68], [-1.838, 1.452, -9.533], [-1.947, 6.662, -9.519], [0.104, 5.528, -9.448], [-5.788, 8.184, -7.849], [-3.842, 4.008, -7.736], [-3.852, 9.547, -7.7], [-1.965, 8.13, -7.671], [-1.86, 2.756, -7.603], [0.042, 4.125, -7.594], [-1.942, 6.787, -5.75], [-5.766, 6.817, -5.857], [-1.897, 1.353, -5.732], [-3.864, 5.422, -5.814], [0.014, -0.0, -5.766], [0.011, 5.478, -5.71], [-3.846, 4.08, -3.846], [-3.846, 9.519, -3.846], [0.0, 4.08, -3.846], [-1.923, 8.159, -3.846], [1.923, 2.72, -3.846], [-1.923, 2.72, -3.846], [-1.923, 6.8, -1.923], [-5.77, 6.8, -1.923], [-1.923, 1.36, -1.923], [-3.846, 5.44, -1.923], [0.0, 0.0, -1.923], [0.0, 5.44, -1.923], [-3.846, 4.08, 0.0], [-3.846, 9.519, 0.0], [0.0, 4.08, 0.0], [-1.923, 8.159, 0.0], [1.923, 2.72, 0.0], [-1.923, 2.72, 0.0], [-1.923, 6.8, 1.923], [-5.77, 6.8, 1.923], [-1.923, 1.36, 1.923], [-3.846, 5.44, 1.923], [0.0, 0.0, 1.923], [0.0, 5.44, 1.923], [-3.846, 4.08, 3.846], [-3.846, 9.519, 3.846], [0.0, 4.08, 3.846], [-1.923, 8.159, 3.846], [1.923, 2.72, 3.846], [-1.923, 2.72, 3.846], [-1.921, 6.821, 5.752], [-5.782, 6.76, 5.745], [-1.926, 1.37, 5.812], [-3.832, 5.441, 5.785], [-0.02, -0.03, 5.83], [-0.007, 5.489, 5.696], [0.008, 4.078, 7.517], [-5.801, 8.154, 7.61], [-1.918, 8.15, 7.684], [-3.858, 9.48, 7.79], [-3.837, 4.158, 7.767], [-1.871, 2.716, 7.783], [-2.141, 6.519, 9.367], [-0.113, 5.313, 9.449], [-6.21, 6.909, 9.547], [-4.268, 5.487, 9.81], [-1.102, 1.799, 9.954], [-3.954, 10.464, 9.989], [0.019, 8.066, 10.201], [1.675, 5.436, 11.083], [-0.317, 3.735, 11.123], [-2.217, 9.363, 11.137], [-5.479, 8.436, 11.17], [-3.238, 7.172, 11.413], [-3.296, 4.856, 12.062], [-0.753, 5.953, 13.085], [-1.925, 2.47, 13.115], [-4.917, 3.45, 13.162], [-5.702, 6.325, 13.207], [0.786, 3.428, 13.224], [-4.036, 9.281, 13.405], [-3.868, 4.775, 15.569], [0.766, 7.487, 15.639], [-4.95, 7.577, 15.669], [-1.078, 4.787, 15.667], [-6.788, 4.872, 15.729], [1.719, 4.881, 15.744], [-2.091, 7.564, 15.737], [-0.105, 2.09, 15.78], [-5.88, 6.184, 18.181], [0.825, 3.474, 18.209], [-2.074, 3.465, 18.162], [-3.023, 6.172, 18.157], [-3.991, 8.916, 18.182], [2.744, 6.178, 18.21], [-0.164, 6.198, 18.193], [-1.093, 8.913, 18.169], [-4.003, 4.85, 20.674], [-4.973, 7.605, 20.643], [-0.194, 2.138, 20.682], [-1.143, 4.82, 20.633], [-2.13, 7.575, 20.687], [-3.063, 10.253, 20.634], [1.755, 4.866, 20.695], [0.799, 7.605, 20.653]]}, "structure_relaxed_in_r2scan": {"lattice_angstrom": [[3.846, 5.44, 0.0], [-7.693, 5.44, 0.0], [-0.458, 2.44, 38.86]], "species": ["Y", "Y", "Y", "Y", "Ir", "Ir", "Ir", "Ir", "Si", "Si", "Ir", "Y", "Y", "Ir", "Y", "Y", "Si", "Ir", "Si", "Si", "Si", "Si", "Si", "Si", "Si", "Si", "Si", "Si", "Si", "Si", "Si", "Si", "Si", "Si", "Si", "Si", "Si", "Si", "Si", "Si", "Si", "Si", "Si", "Si", "Si", "Si", "Si", "Si", "Si", "Si", "Si", "Si", "Si", "Si", "Si", "Si", "Si", "Si", "Si", "Si", "Si", "Si", "Si", "Si", "Si", "Si", "Si", "Si", "Si", "Si", "Si", "Si", "Si", "Si", "Si", "Si", "Si", "Si", "Si", "Si", "Si", "Si", "Si", "Si", "Si", "Si", "Si", "Y", "Ir", "Si", "Si", "Si", "Ir", "Si", "Y", "Y", "Ir", "Y", "Ir", "Y", "Y", "Ir", "Ir", "Ir", "Ir", "Y", "Y", "Y", "Y", "Ir", "Y", "Ir", "Y", "Ir", "Y", "Ir", "Y", "Ir", "Y", "Ir", "Y", "Ir", "Y", "Ir"], "cartesian_positions_angstrom": [[-1.709, 9.236, -15.934], [0.203, 3.878, -15.894], [-3.715, 6.694, -15.662], [2.042, 6.627, -15.616], [-0.886, 6.517, -15.674], [-4.632, 9.453, -15.633], [-6.621, 6.543, -15.588], [-2.718, 3.984, -15.411], [-5.834, 5.375, -13.626], [-1.386, 3.405, -13.413], [0.236, 5.192, -13.33], [1.819, 2.756, -13.264], [-0.251, 7.978, -13.274], [-3.098, 8.782, -13.14], [-2.81, 5.873, -12.562], [2.891, 6.02, -12.357], [0.089, 4.009, -11.219], [-5.63, 5.432, -11.261], [-2.176, 3.302, -11.028], [-4.314, 8.93, -10.974], [-2.076, 8.486, -10.98], [-6.067, 7.555, -10.23], [-3.702, 5.013, -9.898], [-7.577, 5.385, -9.702], [-1.857, 1.432, -9.539], [-1.935, 6.684, -9.505], [0.083, 5.509, -9.436], [-5.788, 8.172, -7.854], [-3.822, 4.036, -7.738], [-3.849, 9.552, -7.719], [-1.942, 8.151, -7.659], [-1.863, 2.746, -7.612], [0.043, 4.117, -7.581], [-1.937, 6.797, -5.744], [-5.763, 6.819, -5.854], [-1.895, 1.349, -5.736], [-3.856, 5.431, -5.808], [0.02, -0.007, -5.77], [0.008, 5.477, -5.707], [-3.846, 4.08, -3.846], [-3.846, 9.519, -3.846], [0.0, 4.08, -3.846], [-1.923, 8.159, -3.846], [1.923, 2.72, -3.846], [-1.923, 2.72, -3.846], [-1.923, 6.8, -1.923], [-5.77, 6.8, -1.923], [-1.923, 1.36, -1.923], [-3.846, 5.44, -1.923], [0.0, 0.0, -1.923], [0.0, 5.44, -1.923], [-3.846, 4.08, 0.0], [-3.846, 9.519, 0.0], [0.0, 4.08, 0.0], [-1.923, 8.159, 0.0], [1.923, 2.72, 0.0], [-1.923, 2.72, 0.0], [-1.923, 6.8, 1.923], [-5.77, 6.8, 1.923], [-1.923, 1.36, 1.923], [-3.846, 5.44, 1.923], [0.0, 0.0, 1.923], [0.0, 5.44, 1.923], [-3.846, 4.08, 3.846], [-3.846, 9.519, 3.846], [0.0, 4.08, 3.846], [-1.923, 8.159, 3.846], [1.923, 2.72, 3.846], [-1.923, 2.72, 3.846], [-1.915, 6.84, 5.76], [-5.773, 6.754, 5.738], [-1.928, 1.376, 5.808], [-3.816, 5.443, 5.784], [-0.021, -0.027, 5.832], [-0.007, 5.494, 5.687], [0.031, 4.066, 7.491], [-5.783, 8.141, 7.6], [-1.875, 8.184, 7.68], [-3.833, 9.478, 7.793], [-3.762, 4.227, 7.813], [-1.846, 2.71, 7.779], [-2.196, 6.483, 9.264], [-0.169, 5.267, 9.421], [-6.286, 6.908, 9.53], [-4.388, 5.399, 9.878], [-1.079, 1.763, 9.963], [-4.028, 10.324, 10.046], [-0.009, 8.022, 10.17], [1.602, 5.415, 11.046], [-0.432, 3.747, 11.155], [-2.218, 9.284, 11.135], [-5.527, 8.409, 11.167], [-3.271, 7.088, 11.306], [-3.207, 4.792, 12.019], [-0.804, 5.929, 13.139], [-1.937, 2.358, 13.103], [-4.858, 3.41, 13.147], [-5.724, 6.286, 13.21], [0.794, 3.408, 13.213], [-3.99, 9.143, 13.423], [-3.851, 4.782, 15.555], [0.822, 7.499, 15.698], [-4.924, 7.559, 15.674], [-1.085, 4.827, 15.732], [-6.798, 4.887, 15.713], [1.732, 4.888, 15.722], [-2.061, 7.58, 15.771], [-0.098, 2.113, 15.772], [-5.878, 6.196, 18.165], [0.833, 3.484, 18.194], [-2.071, 3.494, 18.168], [-3.025, 6.196, 18.168], [-3.997, 8.941, 18.161], [2.75, 6.208, 18.208], [-0.152, 6.216, 18.21], [-1.087, 8.936, 18.167], [-4.02, 4.874, 20.682], [-4.988, 7.629, 20.621], [-0.207, 2.174, 20.658], [-1.158, 4.856, 20.655], [-2.147, 7.615, 20.663], [-3.083, 10.302, 20.605], [1.743, 4.893, 20.674], [0.788, 7.629, 20.651]]}}], "notes_on_the_results": {"notes": ["in its cell the two crystals have mixed, so the interface isn't abrupt: the barrier there is that of the mixed layer found, and not of the contact's own crystal and face, and the interface energy includes the heat of that reaction, as far as this thin cell and short search let it go", "the search could add or remove atoms at the chemical potentials given, as if from a reservoir, and the interface energy includes what that gained; had the two crystals been their only source, with pure elements left over, the same cells would give 0.30 J/m², or less if those elements reacted in turn"]}, "run_times": ["structure search with the learned potential PET-MAD (124 atoms): 435 s on 16 vCPUs (Intel Xeon).", "r²SCAN relaxation in our DFT code (124 atoms): 149 s on 16 vCPUs (Intel Xeon).", "r²SCAN single point in our DFT code (124 atoms): 500 s on 16 vCPUs (Intel Xeon)."]}